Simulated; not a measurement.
{"formula": "LiTl(CO3)2", "space_group": "R-3", "property": "orbital make-up of the electronic states", "method": {"name": "r²SCAN, with Löwdin's projections of the states", "program": "our DFT code", "known_error": "In our tests on 61 crystals, our DFT code and VASP agreed within 0.05 eV on a centre and 1 point on a share nine times in ten, but another choice of orbitals often changes a share by 10 to 60% of itself, and typically moves a centre by 0.1 eV, or by 0.3 for an early metal's d and 0.7 for a metal's p."}, "notes": ["Our DFT code projects the states on free atoms' orbitals, made orthogonal by Löwdin's method, and our own script averages over energy, so counts and shares are approximate.", "A shell's centre is the mean energy of the middle 80% of its filled states, over all its element's atoms, and its marks are the means around their 10% and 90% points. Its count includes its share of the bonds, so a formally empty shell has one too.", "What a shell has below the lowest energy that is counted, as in the 2s bands of N, O and F, is left out, so its count can be short.", "Energies are from the valence-band top, and states are counted down to −12 eV, or −17 for Tl 6s. A shell may have gaps between its marks, so its centre is a mean and needn't be a level. Weight in a distant band can pull a mark far out, and the centre too.", "The shares of the highest filled and the lowest empty state are means over any states that are degenerate with them. Those within 0.3 eV can differ, since a flatter band nearby can outweigh that state.", "The rest of the states lies in shells that aren't named, such as most elements' outer s, or in no orbital, as between the atoms. Most metals' empty p shells aren't projected on, so their neighbours' counts and shares take in part of that weight.", "These states are calculated without spin–orbit coupling, which would split Tl 6p.", "The remaining notes are on the crystal's structure and ground state.", "The gap in r²SCAN is typically 20 to 30% too narrow, by our tests."], "structure": {"cell": {"a": 4.809, "c": 15.509}, "sites": [["Li", "3a", 0, 0, 0], ["Tl", "3b", 0, 0, 0.5], ["C", "6c", 0, 0, 0.2509], ["O", "18f", 0.0243, 0.2786, 0.7489]], "relaxed_in": "r²SCAN", "starting_structure": "a calculated one from the Alexandria database"}, "values": {"filled_shells": {"Tl 6s": {"electrons_per_atom": 0.8, "centre_eV": -5.95, "lower_mark_eV": -8.8, "upper_mark_eV": -2.5}, "Tl 6p": {"electrons_per_atom": 0.8, "centre_eV": -4.96, "lower_mark_eV": -8.2, "upper_mark_eV": -1.8}, "C 2p": {"electrons_per_atom": 1.4, "centre_eV": -5.98, "lower_mark_eV": -7.4, "upper_mark_eV": -4.6}, "O 2p": {"electrons_per_atom": 4.7, "centre_eV": -3.27, "lower_mark_eV": -7.5, "upper_mark_eV": -0.7}}, "shares_within_0.3_eV_of_the_valence_band_top_percent": {"O 2p": 97, "the rest": 3}, "shares_within_0.3_eV_of_the_conduction_band_bottom_percent": {"Tl 6s": 45, "O 2p": 34, "C 2p": 6, "Tl 6p": 1, "the rest": 14}, "shares_of_the_highest_filled_state_percent": {"O 2p": 97, "the rest": 3}, "shares_of_the_lowest_empty_state_percent": {"Tl 6s": 50, "O 2p": 31, "C 2p": 8, "the rest": 11}}, "ground_state": {"method": "r²SCAN", "program": "our DFT code", "energy_above_hull_meV_per_atom": 0, "magnetic_order": "none"}, "run_times": {"this_property": ["Our DFT code, r²SCAN single point with density of states (10 atoms, 6×6×6 k-mesh, 14×14×14 k-mesh for the density of states): 14 s on 16 vCPUs (Intel Xeon)."]}}